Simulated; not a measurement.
{"formula": "UNBr", "space_group": "P4/nmm", "property": "pair of antisites", "of": {"defect": "Br and N on each other's sites", "ends_as": "another defect, in which an exchanged atom lies far from the site that it was given", "charge": 0}, "method": {"name": "r²SCAN+rVV10 supercell, relaxed in a fixed cell", "program": "dft", "known_error": "It wasn't checked against measurement; in our tests larger cells changed it by up to 0.52 eV, and may change it by more where the two atoms aren't neighbours or leave their sites."}, "notes": ["Two nearby atoms of unlike elements, from among Br and N, were exchanged in an antiferromagnetic supercell of 72 atoms that repeats every 11.0 Å, and all atoms were relaxed in the fixed cell.", "Only the neutral defect was calculated, though in a crystal with a gap a charged one may cost less.", "The values leave out spin–orbit coupling.", "The remaining notes are on the crystal's structure and ground state.", "A partly filled 5f shell has several states in r²SCAN, and a calculation can end in one that is up to 0.1 eV per atom above the lowest, with another gap and another ranking of the magnetic orders. In our tests against measurement, r²SCAN bound U₂N₃ too strongly, by 0.12 to 0.15 eV per atom, though it had UN's formation energy right.", "The ground state's moments on uranium are the spins alone, without the orbital moments that spin–orbit coupling brings. The real moments on uranium, and their order, may be quite different, or they may vanish.", "r²SCAN puts the filled 5f levels of uranium too high and the empty ones too low, so the real gap may be much wider than r²SCAN's, as it was by 1.5 to 2 eV in our tests of three dioxides.", "r²SCAN+rVV10 can choose the wrong magnetic order, or give one to a crystal that really has none."], "caution": "Some of these results are doubtful; see the notes after them.", "values": {"energy_to_exchange_two_nearby_atoms_eV": 6.44}, "structure": {"origin_choice": 2, "cell": {"a": 3.972, "c": 7.587}, "sites": [["U", "2c", 0.25, 0.25, 0.1493], ["N", "2a", 0.75, 0.25, 0], ["Br", "2c", 0.25, 0.25, 0.6416]], "relaxed_in": "r²SCAN+rVV10", "starting_structure": "a measured one from the Crystallography Open Database"}, "ground_state": {"method": "r²SCAN+rVV10", "program": "dft", "energy_above_hull_meV_per_atom": 0, "magnetic_order": "antiferromagnetic", "kind_of_order_is_decided_in_this_method": false}, "notes_on_the_results": {"notes": ["Those differ slightly, which adds to the error of any difference between the runs, and can by itself fail a check.", "The cheapest pair is Br–N (3.36 Å), whose exchange takes 6.44 eV.", "The exchanged N ends 1.3 Å from the site that it was given, so the energy is that of what the swap turns into, and not of a plain pair of antisites. The distances that shorten by 0.4 Å or more, to under 3.6 Å, are 1 N–U from 3.22 to 2.03 Å, 1 N–U from 3.23 to 2.13 Å, 1 U–U from 3.97 to 3.39 Å, 1 Br–N from 3.98 to 3.20 Å and 1 N–N from 3.37 to 2.62 Å. In all, 1 U and 1 N move by 0.6 to 1.3 Å.", "The crystal's gap in r²SCAN+rVV10 is 0.25 eV, and the swap leaves 2.0 electrons in it, about 0.1 eV above the valence band.", "The swap is set against the supercell relaxed without it, which lies 0.03 eV above the undistorted crystal. A learned potential (PET-OMat) gave DFT its first guesses. It also pushed the atoms around this pair to look for other minima, and the lowest that it reached in that way led DFT to the form that counts. Also relaxed: Br–N (3.37 Å), 0.40 eV higher; Br–N (3.36 Å) from its first guess, 0.43 eV higher.", "The remaining notes are on the crystal's structure and ground state.", "The magnetic order is undecided, since a start with parallel spins from this structure ends lower.", "Relaxed from the crystal's structure, a start with parallel spins ends as low or lower, so the magnetic order is in doubt."]}, "run_times": {"this_property": ["The learned potential PET-OMat, relaxations of a supercell with an antisite pair (72 atoms, 2 defect positions): 53 s on 16 vCPUs (AMD EPYC).", "r²SCAN+rVV10 relaxation in a fixed cell, 2 runs (72 atoms, 8 k-points, spin-polarised): 6.0 min (6 steps) and 6.3 min (7 steps) on 16 vCPUs (AMD EPYC).", "r²SCAN+rVV10 single point, 4 runs (spin-polarised): from 18 s (12 atoms, 216 k-points) to 21 min (72 atoms, 36 k-points) on 16 vCPUs (AMD EPYC), summing to 37 min.", "r²SCAN+rVV10 single point (12 atoms, 48 k-points, spin-polarised): 21 s on 4 vCPUs (AMD EPYC).", "r²SCAN+rVV10 relaxation in a fixed cell, with its SCF unconverged, 2 runs (72 atoms, 8 k-points, spin-polarised): 17 to 22 min each on 16 vCPUs (AMD EPYC).", "r²SCAN+rVV10 relaxation in a fixed cell, 2 runs (72 atoms, 8 k-points, spin-polarised): 2.8 h (11 steps) and 3.3 h (15 steps) on 32 vCPUs (AMD EPYC).", "r²SCAN+rVV10 single point, with its SCF unconverged, 2 runs (72 atoms, 8 k-points, spin-polarised): 18 min each on 16 vCPUs (AMD EPYC).", "r²SCAN+rVV10 single point, 2 runs (72 atoms, 8 k-points, spin-polarised): 44 to 85 min each on 32 vCPUs (AMD EPYC).", "Together these used 297 vCPU-hours.", "Its runs, timed or not, include those on the perfect crystal."]}}